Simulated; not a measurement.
{"formula": "Y2FePt4Si3", "space_group": "P-4m2", "property": "magnetic ground state among collinear orders", "method": {"name": "r²SCAN", "program": "dft", "known_error": "On metals of V to Ni other than oxides and halides in our tests, it told rightly whether a magnet has a net moment or is an antiferromagnet in 82 of 96, made strong magnets' net moments 14% too large on average, and gave moments to 13 of 22 that have no magnetic order. Its competing phases and elements may have used any of our builds. Put on one zero, their energies agreed within 0.13 meV per atom in nine of ten, but about one magnetic run in fifty ended in another state."}, "notes": ["The moments are spins alone, and a site's is that within a sphere whose radius is about 0.4 of its atom's shortest bond.", "A label such as Pt3 counts that element's sites, in the structure's order.", "The values with spin–orbit coupling rest on a further run, with no atom moved and the spins started along c. All the others leave it out.", "r²SCAN puts the magnetic metals Cr, Fe and Co too low in energy beside many of their compounds, so one that has been made can seem unstable, most of all where that element is among its competing phases.", "Plain r²SCAN's moments in the antiferromagnetic metals that we tested were about right where the measured ones are large, but 1 to 2 μB too high where those are about 2 μB or less. Plain r²SCAN also gives moments, small or large, to many metals that have no magnetic order."], "caution": "Some of these results are doubtful; see the notes after them.", "values": {"magnetic_order": "antiferromagnetic", "kind_of_order_is_decided_in_this_method": true, "net_moment_μB_per_formula_unit": 0.0, "site_moments_μB": {"Y": [0.07, -0.07], "Fe": [3.04, -3.04], "Pt3": [0.14, -0.14]}, "with_spin_orbit": {"sizes_of_spin_moments_μB": {"Fe": 3.04}}, "without_it_on_the_same_k_points": {"sizes_of_spin_moments_μB": {"Fe": 3.04}}, "list_of_orders": [{"order": "the ground state's order (spins opposed in none of the Fe–Fe pairs at 4.15 Å and all at 10.01 Å)", "energy_meV_per_magnetic_atom": -24}, {"order": "parallel spins", "energy_meV_per_magnetic_atom": 0}, {"order": "spins opposed in half of the Fe–Fe pairs at 4.15 Å and none at 10.01 Å", "energy_meV_per_magnetic_atom": 129}, {"order": "spins opposed in half of the Fe–Fe pairs at 4.15 Å and all at 10.01 Å", "energy_meV_per_magnetic_atom": 137}, {"order": "spins opposed in all of the Fe–Fe pairs at 4.15 Å and none at 10.01 Å", "energy_meV_per_magnetic_atom": 248}]}, "structure": {"cell": {"a": 4.148, "c": 10.009}, "sites": [["Y", "2g", 0, 0.5, 0.2457], ["Fe", "1a", 0, 0, 0], ["Pt", "1c", 0.5, 0.5, 0.5], ["Pt", "1d", 0, 0, 0.5], ["Pt", "2g", 0, 0.5, 0.8676], ["Si", "1b", 0.5, 0.5, 0], ["Si", "2g", 0, 0.5, 0.6343]], "relaxed_in": "r²SCAN", "starting_structure": "a calculated one from the Alexandria database"}, "ground_state": {"method": "r²SCAN", "program": "dft", "energy_above_hull_meV_per_atom": 12}, "notes_on_the_results": {"notes": ["By their coarse meshes of k-points, the list's energies can be several meV off.", "Spins are parallel out to 9.28 Å, and opposed in all of the Fe–Fe pairs at 10.01 Å and in all at 10.84 Å. The spins form alternating (001) layers, 10.0 Å apart.", "This is the lowest state found from seven collinear starts. The list's distances and energies, per Fe, are from rougher runs with fewer k-points, on the structure relaxed from parallel spins. With the full k-points, and relaxed only where that promised a gain, this state lies 16.5 meV per Fe below parallel spins. Relaxing this order promised next to no gain, so its structure is the one to which the parallel start relaxed. The list leaves out further states, from +265 up."]}}